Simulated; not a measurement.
{"material": "I4/mmm TiAl₃(001) on Fm-3m Ni(100)", "family": "joints between two conductors", "design": {"substrate": "Ni", "film": "TiAl3", "fit": 1}, "method": "One abrupt interface between two stoichiometric slabs in vacuum, at 0 K, with the film strained to the substrate. Indices are on the axes of each space group's standard setting. Each crystal was relaxed beforehand in r²SCAN+rVV10 in VASP. The learned potential PET-MAD ranked its faces and endings, and with D3 chose the arrangement, and but for magnetic metals and some other magnets set the film's thinning and inner displacements and each slab's far face, which DFT holds as they are. r²SCAN+rVV10 in our DFT code (PAW, 480 eV, dipole correction) relaxed up to 6 Å on each side of the interface, and the same atoms of each slab alone, for up to three pairs of endings. The values are those of the pair with the highest work of separation less the cost of its two cuts, which is the potential's less what the bare slabs gain in DFT.", "check_against_measurements": {"summary": "The works were compared with published values for 30 pairs. The 6 pairs of solid elements, whose values rest on estimated surface energies, were 0.27 J/m² off (root mean square), but the 24 of a metal on a carbide, nitride or boride, mostly measured as liquid drops and then raised by 28% (the median by which the solid metals' calculated surface energies exceed their liquids' measured surface tensions), were 1.3 J/m² too high on average, and their differences hardly beat predicting none (1.15 against 1.26 J/m²). The work functions of 41 faces, nearly all of elements, were 0.31 eV off, and 0.11 eV too low on average. Works between other compounds, and the distance, are unchecked. About a fifth of the library was added after this comparison: most of its magnets, ordered alloys and semimetals, every crystal of over 24 atoms, and those with Pr, Nd or a noble gas.", "properties": {"work of separation": {"bar": "missed, with an error in a change of 1.18 J/m², against a bar of 0.45 and 1.44 for predicting no change", "least_change_taken_as_resolved": "1.45 J/m²"}, "contact potential": {"bar": "missed, with an error in a change of 0.41 eV, against a bar of 0.30 and 0.82 for predicting no change", "least_change_taken_as_resolved": "0.45 eV"}}}, "warnings": ["Nothing tests how far the two crystals would react in time, or whether this interface could be grown. Other faces, endings or oxygen contents can give very different values."], "substrate": {"formula": "Ni", "space_group": "Fm-3m", "lattice_lengths_A": [3.469, 3.469, 3.469], "face": "(100)", "cells_in_the_ending": 1, "outer_planes_before_relaxing": "Ni, Ni at 1.7 Å", "bare_work_function_eV": 5.05}, "film": {"formula": "TiAl3", "space_group": "I4/mmm", "lattice_lengths_A": [3.816, 3.816, 8.548], "face": "(001)", "cells_in_the_ending": 1, "outer_planes_before_relaxing": "TiAl, Al₂ at 2.1 Å", "on_the_relaxed_bare_face": "each element's outermost atom lies at a depth of 0.0 Å for Al and 0.1 Å for Ti", "note": "The lattice lengths are the unstrained crystal's, and the bare levels the strained film's.", "bare_work_function_eV": 4.29}, "fit": "2 cells of TiAl₃(001) on 5 of Ni(100), with [1-10] along [01-3], in 30.1 Å² and 59 atoms; the film is strained by +1.7% and +1.7% in the plane and −0.7% along its normal", "values": {"work_of_separation_J_per_m2": 4.91, "shortest_distance_across_A": 2.32, "contact_potential_eV": -0.77}, "standard_errors": {}, "definitions": {"work_of_separation_J_per_m2": "The energy to part the interface into two relaxed slabs, with the film still strained.", "shortest_distance_across_A": "The shortest distance between an atom of the substrate and one of the film.", "contact_potential_eV": "The film's work function less the substrate's, on the bare faces that join."}, "search": ["the learned potential PET-MAD, with D3's dispersion, relaxed 32 placings of 2 pairs of endings, and has a work of separation of 5.39 J/m² for this one", "TiAl₃ ends, before relaxing and in one cell of its face, in TiAl, Al₂ at 2.1 Å", "in the search, ferromagnetic Ni kept its bulk's structure throughout"], "other_endings": ["in the same DFT with TiAl₃ ending in Al₂, TiAl at 2.1 Å, which ranks 0.20 J/m² behind: contact potential −0.79 eV and work of separation 4.74 J/m², with a bare work function of 4.27 eV for TiAl₃ and Al–Ni nearest across (its joined cell's furthest atom, of Al, moved 0.49 Å)"], "bonding": "shortest distance across 2.32 Å (Ti–Ni, the film's atom first); contacts within 1.17 times their covalent radii and 0.7 Å of both atoms' shortest: Ti–Ni 26.6 per nm² at 2.32–2.89 Å, Al–Ni 26.6 per nm² at 2.33–2.83 Å", "structure": {"cell_A": [[2.453, 4.906, 0.0], [-4.906, 2.453, 0.0], [0.0, 0.0, 35.84]], "symbols": "Ni Ni Ni Ni Ni Ni Ni Ni Ni Ni Ni Ni Ni Ni Ni Ni Ni Ni Ni Ni Ni Ni Ni Ni Ni Ni Ni Ni Ni Ni Ni Ni Ni Ni Ni Al Al Ti Al Al Al Ti Al Al Al Ti Al Al Al Ti Al Al Al Ti Al Al Al Ti Al", "substrate_atoms": 35, "positions_from_the_learned_potential_A": [[-2.45, 2.45, 6.5], [-1.23, 3.68, 8.24], [-2.45, 2.45, 9.97], [-1.23, 3.68, 11.71], [-2.45, 2.45, 13.44], [-1.23, 3.68, 15.18], [-2.45, 2.45, 16.91], [-2.45, 4.91, 6.5], [-1.23, 6.13, 8.24], [-2.45, 4.91, 9.97], [-1.23, 6.13, 11.71], [-2.45, 4.91, 13.44], [-1.23, 6.13, 15.18], [-2.45, 4.91, 16.91], [0.0, 0.0, 6.5], [-3.68, 3.68, 8.24], [0.0, 0.0, 9.97], [-3.68, 3.68, 11.71], [0.0, 0.0, 13.44], [-3.68, 3.68, 15.18], [0.0, 0.0, 16.91], [0.0, 2.45, 6.5], [1.23, 3.68, 8.24], [0.0, 2.45, 9.97], [1.23, 3.68, 11.71], [0.0, 2.45, 13.44], [1.23, 3.68, 15.18], [0.0, 2.45, 16.91], [0.0, 4.91, 6.5], [-1.23, 1.23, 8.24], [0.0, 4.91, 9.97], [-1.23, 1.23, 11.71], [0.0, 4.91, 13.44], [-1.23, 1.23, 15.18], [0.0, 4.91, 16.91], [-1.23, 2.46, 29.34], [-0.01, 4.92, 29.34], [-0.62, 0.62, 27.33], [-3.07, 1.85, 27.26], [-0.01, 4.91, 25.19], [-1.23, 2.46, 25.19], [-3.08, 1.84, 23.09], [-0.62, 0.63, 23.08], [-1.23, 2.46, 21.08], [-0.01, 4.91, 20.95], [-0.79, 1.07, 18.76], [-1.09, 6.5, 18.74], [-2.46, 6.14, 29.34], [-3.69, 3.69, 29.34], [-1.85, 4.3, 27.33], [0.61, 3.07, 27.26], [-3.69, 3.69, 25.19], [-2.46, 6.14, 25.19], [0.62, 3.08, 23.09], [-1.85, 4.29, 23.08], [-2.46, 6.14, 21.03], [-3.68, 3.69, 20.92], [-1.67, 3.84, 18.75], [1.09, 3.32, 18.73]], "relaxed_positions_A": [[-2.45, 2.45, 6.5], [-1.23, 3.68, 8.24], [-2.45, 2.45, 9.97], [-1.23, 3.68, 11.71], [-2.45, 2.45, 13.44], [-1.22, 3.69, 15.16], [-2.43, 2.47, 16.88], [-2.45, 4.91, 6.5], [-1.23, 6.13, 8.24], [-2.45, 4.91, 9.97], [-1.23, 6.13, 11.71], [-2.46, 4.9, 13.44], [-1.21, 6.11, 15.14], [-2.47, 4.95, 16.87], [0.0, 0.0, 6.5], [-3.68, 3.68, 8.24], [0.0, 0.0, 9.97], [-3.68, 3.68, 11.71], [0.0, 0.0, 13.44], [-3.68, 3.68, 15.16], [0.01, -0.04, 16.87], [0.0, 2.45, 6.5], [1.23, 3.68, 8.24], [0.0, 2.45, 9.97], [1.23, 3.68, 11.71], [-0.0, 2.46, 13.44], [1.21, 3.7, 15.14], [-0.02, 2.44, 16.88], [0.0, 4.91, 6.5], [-1.23, 1.23, 8.24], [0.0, 4.91, 9.97], [-1.23, 1.23, 11.71], [-0.0, 4.91, 13.42], [-1.24, 1.22, 15.16], [-0.0, 4.91, 17.04], [-1.23, 2.46, 29.35], [-0.01, 4.91, 29.35], [-0.62, 0.62, 27.35], [-3.07, 1.85, 27.27], [-0.01, 4.91, 25.21], [-1.23, 2.46, 25.21], [-3.09, 1.84, 23.1], [-0.62, 0.63, 23.08], [-1.23, 2.46, 21.07], [-0.01, 4.91, 20.96], [-0.76, 1.07, 18.77], [-1.07, 6.52, 18.76], [-2.46, 6.14, 29.35], [-3.69, 3.69, 29.35], [-1.85, 4.3, 27.35], [0.61, 3.07, 27.27], [-3.69, 3.69, 25.21], [-2.46, 6.14, 25.21], [0.62, 3.08, 23.1], [-1.84, 4.28, 23.08], [-2.46, 6.14, 21.06], [-3.68, 3.69, 20.93], [-1.7, 3.84, 18.77], [1.07, 3.3, 18.76]], "largest_force_eV_per_A": 0.065}, "run_times": ["structure search with the learned potential PET-MAD and D3 (59 atoms): 96 s on 16 vCPUs (AMD EPYC).", "r²SCAN+rVV10 relaxation of a slab in our DFT code, 5 runs (24 to 59 atoms): 21 to 584 s each on 16 vCPUs (AMD EPYC, Intel Xeon).", "r²SCAN+rVV10 single point of a slab in our DFT code, 5 runs (24 to 59 atoms): 10 to 324 s each on 16 vCPUs (AMD EPYC)."]}